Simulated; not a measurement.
{"formula": "Rb2UBr6", "space_group": "P2_1/c", "property": "magnetic ordering temperature, exchange couplings and magnons", "method": {"name": "r²SCAN+U (U = 1 eV on uranium) fit to collinear orders' energies, with a classical Monte Carlo", "program": "The DFT code and UppASD 6.0.2", "known_error": "Our tests had too few crystals with such spins to give its error."}, "notes": ["These values belong to the calculated collinear order, which may well not be the real one, and another order would have others.", "The couplings are from the energies of collinear orders, with the relaxed crystal held. 13 runs were made, in cells of up to 36 atoms. The k-meshes have 8 to 18 points.", "The Curie–Weiss temperature is much rougher than an ordering temperature, and can have the wrong sign where couplings compete.", "With the same couplings, quantum spins S would have mean-field and Curie–Weiss temperatures (S + 1)/S times as large as these classical ones.", "With a U the couplings and magnons may still be too strong. Classical spins order too low, which can hide that in the temperature.", "The remaining notes are on the crystal's structure and ground state.", "The ground state's moments on uranium are the spins alone, without the orbital moments that spin–orbit coupling brings. The real moments on uranium, and their order, may be quite different, or they may vanish.", "An order of f orbitals can distort a crystal far more here than it really does.", "In our tests on UO₂, CeO₂ and CeF₃, the gap in r²SCAN+U was about 1 to 3 eV too narrow (against the measured gaps in Chen and Kaltsoyannis, J. Phys. Chem. C 126, 11426, 2022; Lukens et al., Chemical Science, 2023; and Itoh et al., Journal of Luminescence, 2009).", "With spin–orbit coupling a gap in r²SCAN+U is usually too narrow, so it needn't be nearer the real one than the gap without.", "r²SCAN+U can choose the wrong magnetic order, or give one to a crystal that really has none."], "caution": "Some of these results are doubtful; see the notes after them.", "values": {"curie_temperature_K": null}, "structure": {"cell": {"a": 7.67, "b": 8.376, "c": 13.168, "beta": 124.21}, "sites": [["Rb", "4e", 0.2732, 0.0747, 0.7467], ["U", "2a", 0, 0, 0], ["Br", "4e", 0.1755, 0.0161, 0.2506], ["Br", "4e", 0.2213, 0.7169, 0.0352], ["Br", "4e", 0.337, 0.1845, 0.0388]], "relaxed_in": "r²SCAN+U (U = 1 eV on uranium)", "starting_structure": "a calculated one from the Materials Project"}, "ground_state": {"method": "r²SCAN+U", "program": "dft", "energy_above_hull_meV_per_atom": 0, "magnetic_order": "ferromagnetic", "kind_of_order_is_decided_in_this_method": false}, "notes_on_the_results": {"notes": ["Because of the f moments of U, none of the figures below is given as a value.", "They are fitted to E = −Σ J e·e over pairs of unit vectors, so a positive J favours parallel spins. There are 4 couplings, out to 8.4 Å, which take in those of longer bonds. The fit misses the energies by 0.00 meV per spin, where those energies span 0.06 meV per spin. The spins are U 2.0 μB, by the orders' net moments. Spin–orbit coupling is left out, and the functional describes the f moments of U badly, so what follows may be far from the truth.", "The chief couplings in meV, each with the first atom's number of such neighbours: U–U −0.01 (2 at 7.67 Å), +0.01 (4 at 7.80 Å), 0.00 (4 at 7.93 Å), +0.01 (2 at 8.38 Å).", "All of one atom's couplings add up to: U +0.05 meV.", "Cooled in UppASD, the model ends in another collinear order, 0.01 meV per spin below this order. That gain is 32.6% of the cooled state's energy. In that state the U–U pairs at 7.67 Å that are parallel in this order have a mean cosine of −1.00, and the U–U pairs at 7.93 Å that are parallel in this order have a mean cosine of −1.00.", "In a classical Monte Carlo (UppASD) the cooled state orders at 0.19 K, against 0.27 K in mean field. That state isn't the collinear order that was calculated. The Curie–Weiss temperature is +0.18 K.", "The remaining notes are on the crystal's structure and ground state.", "The crystal's relaxation moved far from the starting structure.", "The crystal's relaxation began in space group P4/mnc with 18 atoms in the primitive cell, and didn't keep that symmetry.", "The magnetic order is undecided, since the lowest states are too close to rank with confidence. The spins lie 7.7 Å or more apart and hardly couple, so they would be paramagnetic at all but the lowest temperatures.", "The gap depends on the order: in r²SCAN+U and on the same k-points, another state, with opposed spins and no net moment, has a gap that is 0.07 eV wider."]}, "run_times": {"this_property": ["r²SCAN+U single point, 12 runs (spin-polarised): from 42 s (18 atoms, 18 k-points) to 72 s (36 atoms, 9 k-points) on 16 vCPUs (AMD EPYC), summing to 12 min.", "r²SCAN+U single point (18 atoms, 18 k-points, spin-polarised): 78 s on 4 vCPUs (AMD EPYC).", "UppASD, classical Heisenberg Monte Carlo temperature scan with the model's ground state (2 spins and 12 couplings per cell, supercells of some thousands of spins): 27 s on 16 vCPUs (AMD EPYC).", "Together these used 3.4 vCPU-hours."]}}